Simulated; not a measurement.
{"formula": "BeTe", "space_group": "F-43m", "property": "band gap under pressure", "method": {"name": "r²SCAN, from cells of slightly less and more volume with the shape and atoms relaxed, at 0 K", "program": "dft", "known_error": "In our tests of r²SCAN on nine mostly stiff crystals without moments, the gap's dE/d ln V was on average 1.0 eV from the measured one and its dE/dP 7 meV per GPa, though a soft crystal's error per GPa can be many times that."}, "notes": ["The slopes leave out spin–orbit coupling, which can change them.", "The remaining notes are on the crystal's structure and ground state.", "The gap in r²SCAN is typically 20 to 30% too narrow, by our tests.", "With spin–orbit coupling a gap in r²SCAN is usually too narrow, so it needn't be nearer the real one than the gap without."], "caution": "Some of these results are doubtful; see the notes after them.", "structure": {"cell": {"a": 5.658}, "sites": [["Be", "4a", 0, 0, 0], ["Te", "4c", 0.25, 0.25, 0.25]], "relaxed_in": "r²SCAN", "starting_structure": "a calculated one from the Materials Project"}, "values": {"gap_slope_with_pressure_meV_per_GPa": -40.2, "gap_slope_with_log_volume_eV": 2.39, "least_direct_gap_slope_with_log_volume_eV": 0.95, "hydrostatic_bulk_modulus_GPa": 59.3}, "measured": ["The measured bulk modulus is 66.8 GPa (quoted by Rai et al., Fizika i Tekhnika Poluprovodnikov, 2014).", "Crystals usually soften as they warm, so a modulus that is measured at room temperature tends to lie below the true one at 0 K.", "Measured: bulk modulus 66.8 GPa (zinc blende (B3), powder, 300 K).", "Measured: bulk modulus 66.8 GPa."], "ground_state": {"method": "r²SCAN", "program": "dft", "energy_above_hull_meV_per_atom": 0, "band_gap_eV": 2.37, "band_gap_with_spin_orbit_eV": 2.09, "magnetic_order": "none"}, "notes_on_the_results": {"notes": ["With 2% less and more volume (steps of 0.02 in ln V), and the shape and atoms relaxed, the pressure changes by +1.23 and −1.14 GPa, which is a bulk modulus of 59.3 GPa.", "The r²SCAN gap changes by −49 meV when squeezed and by +47 meV when stretched, so dE/d ln V is 2.39 eV and dE/dP is −40.2 meV per GPa.", "The least direct gap changes by −20 meV when squeezed and by +18 meV when stretched, so its dE/d ln V is 0.95 eV and its dE/dP is −16.0 meV per GPa.", "A slope of under 1 eV in the volume is within the method's error, so even its sign is unsure."]}, "run_times": {"this_property": ["r²SCAN relaxation in a fixed cell, 3 runs (2 atoms, 9×9×9 k-mesh, 1 step): 2 to 6 s each on 4 vCPUs, summing to 10 s.", "r²SCAN single point with band energies, 3 runs (2 atoms, 6×6×6 k-mesh, bands at 33 k-points): 1 s each on 4 vCPUs (AMD EPYC), summing to 3 s.", "Together these used 52 vCPU-seconds."]}}